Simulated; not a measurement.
{"series": "AlN with 16 Ca on cation sites and 8 X on cation sites, in a cell of 48 formula units, stress-free", "what_changes": "the element X", "about": "These values are gathered from the members' own records, and the series may have further members that aren't given here. A pair of members is compared in the methods that have both. The methods disagree on it if two put it in opposite orders, each by more than any stated margin, and it's otherwise too close to tell if one is within that margin. Signs are counted likewise. A percentage is null where the mean size is within the margin. Agreement between methods doesn't show that they're right.", "quantities": [{"quantity": "the rock salt phase's energy over the wurtzite phase's, in meV per formula unit", "methods_and_checks": ["DFT, from structures that the learned potential PET-MAD proposed. Each semilocal functional has its own relaxations, and any other method is a single point on those of r²SCAN+rVV10. Rock salt's cations are always quasi-random. The nearest checks against measurements follow, for r²SCAN+rVV10. The dopant's share past which rock salt is lower than wurtzite, against where it first appears in films: 33% off on 4 values (mark 25%). This missed our marks. It's 49% against 35 to 40% in AlScN, 37% against 58% in ZnMgO, and 19% against 30% in AlCrN."], "members": [{"member": "Ta", "r²SCAN+rVV10": 53.8, "r²SCAN": 88.1, "PBEsol": 12.5, "LDA": -7.5, "HSE06": 71.6}, {"member": "V", "note": "Its own record lists a doubt. In r²SCAN, the rock salt phase distorted past our own limit of 0.40 Å rms.", "r²SCAN+rVV10": 103.4, "PBEsol": 61.1, "LDA": 34.9, "HSE06": 137.9}], "agreement": {"margin": 2.0, "all methods": {"on_each_member's_sign": {"agree": 1, "disagree": 1}, "on_each_pair's_order": {"agree": 1, "disagree": 0}}, "PBEsol against r²SCAN+rVV10": {"on_each_member's_sign": {"agree": 2, "disagree": 0}, "on_each_pair's_order": {"agree": 1, "disagree": 0}, "mean_difference": -41.8, "mean_absolute_difference_as_percent_of_the_mean_size": 53.2, "mean_absolute_difference_in_changes_between_members_as_percent_of_their_mean_size": 2.0}, "LDA against r²SCAN+rVV10": {"on_each_member's_sign": {"agree": 1, "disagree": 1}, "on_each_pair's_order": {"agree": 1, "disagree": 0}, "mean_difference": -64.9, "mean_absolute_difference_as_percent_of_the_mean_size": 82.6, "mean_absolute_difference_in_changes_between_members_as_percent_of_their_mean_size": 14.5}, "HSE06 against r²SCAN+rVV10": {"on_each_member's_sign": {"agree": 2, "disagree": 0}, "on_each_pair's_order": {"agree": 1, "disagree": 0}, "mean_difference": 26.1, "mean_absolute_difference_as_percent_of_the_mean_size": 33.3, "mean_absolute_difference_in_changes_between_members_as_percent_of_their_mean_size": 33.7}}}, {"quantity": "the wurtzite phase's gap, in eV", "methods_and_checks": ["DFT, from structures that the learned potential PET-MAD proposed. Each semilocal functional has its own relaxations, and any other method is a single point on those of r²SCAN+rVV10. The gap counts a defect's level. The nearest checks against measurements follow. The HSE06 gap, against AlScN, AlBN, AlYN and ZnMgO films: 12% off on 13 values (mark 10%); the changes are 39% off; 7 of 8 go the right way. This missed our marks."], "members": [{"member": "Ta", "r²SCAN+rVV10": 1.82, "r²SCAN": 1.85, "PBEsol": 1.55, "LDA": 1.5, "HSE06": 2.56}, {"member": "V", "r²SCAN+rVV10": 0.9, "r²SCAN": 0.92, "PBEsol": 0.75, "LDA": 0.72, "HSE06": 1.62}], "agreement": {"margin": 0.03, "all methods": {"on_each_member's_sign": {"agree": 2, "disagree": 0}, "on_each_pair's_order": {"agree": 1, "disagree": 0}}, "r²SCAN against r²SCAN+rVV10": {"on_each_member's_sign": {"agree": 2, "disagree": 0}, "on_each_pair's_order": {"agree": 1, "disagree": 0}, "mean_difference": 0.025, "mean_absolute_difference_as_percent_of_the_mean_size": 1.8, "mean_absolute_difference_in_changes_between_members_as_percent_of_their_mean_size": 1.1}, "PBEsol against r²SCAN+rVV10": {"on_each_member's_sign": {"agree": 2, "disagree": 0}, "on_each_pair's_order": {"agree": 1, "disagree": 0}, "mean_difference": -0.21, "mean_absolute_difference_as_percent_of_the_mean_size": 15.4, "mean_absolute_difference_in_changes_between_members_as_percent_of_their_mean_size": 13.0}, "LDA against r²SCAN+rVV10": {"on_each_member's_sign": {"agree": 2, "disagree": 0}, "on_each_pair's_order": {"agree": 1, "disagree": 0}, "mean_difference": -0.25, "mean_absolute_difference_as_percent_of_the_mean_size": 18.4, "mean_absolute_difference_in_changes_between_members_as_percent_of_their_mean_size": 15.2}, "HSE06 against r²SCAN+rVV10": {"on_each_member's_sign": {"agree": 2, "disagree": 0}, "on_each_pair's_order": {"agree": 1, "disagree": 0}, "mean_difference": 0.73, "mean_absolute_difference_as_percent_of_the_mean_size": 53.7, "mean_absolute_difference_in_changes_between_members_as_percent_of_their_mean_size": 2.2}}}]}